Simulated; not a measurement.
{"formula": "KClO4", "space_group": "F-43m", "property": "electric field gradients and quadrupole couplings", "method": {"name": "r²SCAN", "program": "dft", "known_error": "In our tests on 74 crystals, 83 quadrupole couplings of various elements lay typically 10% from the measured ones, and within 25% four times in five, though small ones can be far off."}, "notes": ["The gradients are for atoms at rest. Vzz is the tensor's principal value of largest size. A coupling is the size of eQVzz/h, for the isotope's tabulated quadrupole moment Q (Stone, IAEA, INDC(NDS)-0833, 2021).", "The remaining notes are on the crystal's structure and ground state.", "A real form can lie above another if it is made at high pressure or temperature. DFT can also misrank two forms, as r²SCAN puts rutile above anatase, and hcp Co above bcc.", "The gap in r²SCAN is typically 20 to 30% too narrow, by our tests."], "structure": {"cell": {"a": 7.459}, "sites": [["K", "4a", 0, 0, 0], ["Cl", "4b", 0.5, 0.5, 0.5], ["O", "16e", 0.3877, 0.3877, 0.3877]], "relaxed_in": "r²SCAN", "starting_structure": "a calculated one from the Materials Project"}, "values": {"sites": {"K": {"Vzz_1e21_V_per_m2": 0.0}, "Cl": {"Vzz_1e21_V_per_m2": 0.0}, "O": {"Vzz_1e21_V_per_m2": 19.3, "asymmetry": 0.0, "Vzz_axis": "along ⟨111⟩ (towards a neighbouring Cl)", "isotope": "17O", "quadrupole_coupling_size_MHz": 12.0, "highest_NQR_line_MHz": 3.59}}}, "ground_state": {"method": "r²SCAN", "program": "dft", "energy_above_hull_meV_per_atom": 86, "magnetic_order": "none"}, "notes_on_the_results": {"notes": ["Among the atoms of O, Vzz lies along 4 different directions.", "By Löwdin's projections, O's p orbital along the axis of Vzz holds 1.30 electrons, and the two across it 1.79 each on average. These counts move charge from anions to cations, so they compare only between sites with like neighbours, and to about 0.03 electron. In our tests such counts followed large changes of a gradient, but not always those of about 10%.", "The remaining notes are on the crystal's structure and ground state.", "Another structure of this formula, a measured one (COD 9011079) in space group Pnma, lies 58 meV per atom below the crystal."]}, "run_times": {"this_property": ["r²SCAN single point with electric field gradients (6 atoms, 7×7×7 k-mesh): 3 s on 4 vCPUs (Intel Xeon).", "r²SCAN single point (6 atoms, 7×7×7 k-mesh): 2 s on 4 vCPUs (Intel Xeon).", "Together these used 20 vCPU-seconds."]}}